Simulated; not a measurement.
{"material": "amorphous Sc₀.₉Al₀.₁O₁.₅ on monolayer MoS₂", "family": "amorphous insulators on monolayer channels", "design": {"channel": "MoS2", "host": "Sc", "guest": "Al", "share": 0.1, "nitrogen": 0}, "what": "band alignment of amorphous Sc₀.₉Al₀.₁O₁.₅ and monolayer MoS₂, as the mean of 16 stacks", "method": "A stack is periodic, with one perfect trigonal prismatic sheet of 12 formula units between the two faces of a film of the insulator. The film was melted and quenched alone by the learned potential PET-MAD, with every mass set to 25 u, and four hydrogens on each face, which extra anions balance (two H₂O in an oxide). Restraints kept it within 21 Å, the anions apart, and each hydrogen on an anion near its face. That potential, with D3's dispersion, laid the sheet on the film and set the stack's height. Then r²SCAN+rVV10 relaxed its atoms for up to about eight steps at Γ, and r²SCAN at one other k-point lined up the sheet and the film's middle by the potentials at their atoms. The insulator's edges are medians over 6 cells of the glass alone, which PET-MAD quenched and r²SCAN relaxed. They are from PBE0 with 1/ε∞ of exact exchange, in one snapshot of PET-MAD's zero-point and 300 K vibrations. The sheet is cut from the 2H crystal, as r²SCAN+rVV10 relaxes that. Its edges are the free sheet's in HSE06, each moved as spin–orbit coupling moves r²SCAN's. The code is our DFT code, but for the crystal, the spin–orbit shifts and the glass's ε∞, which are VASP's. VASP is version 6.6.1, in our patched build r9 for the channel, and our patched build r10 for the permittivity. Stacks and cells of the glass are tested by their structures, with limits of our own, and those that fail are left out of the means. A stack fails if its film flew apart in the melt, if its film is polarised, if it holds a molecule of N₂, or if it partly crystallised. A cell of the glass fails for either of the last two reasons, and also counts as partly crystallised if neighbouring cations' bond-order vectors q₆ overlap by over 0.5 on average. One with a bond between two anions is also run in r²SCAN on 2×2×2 k-points, and fails unless it has a gap of at least 0.5 eV there. Any that fail several tests are counted under only one. The method's own check against measurements was made without these tests. A film counts as polarised if its ions' formal charges, such as −2 for O, add up to a dipole of over 15 e Å, or if its potential varies by over 1 eV with depth. That potential is r²SCAN's at the atoms, less the bulk glass's, averaged over each of six layers 3 Å deep, and without the part that the two surfaces share in the median of this design's films. PET-MAD gives forces in two ways, as the gradient of its energy and by a quicker direct prediction, which needn't agree with it. The glass alone was quenched with the gradient. The stacks, and the glasses in the method's own check against measurements, were quenched with the direct forces. The optical permittivity is from r²SCAN in VASP.", "check_against_measurements": {"summary": "This method failed its check, against 20 barriers for holes by photoemission on MoS₂ and WS₂ of one or more layers. A change of insulator was 1.31 eV off (root mean square), where 0.5 was allowed and predicting no change gives 1.28. The values were 1.0 eV off, and the worst, one each of TiO₂ and ZnO, 2.5 eV. Three changes of channel on silica were 0.95 eV off, against 0.57. Six conduction edges by internal photoemission were from 0.4 eV too low to 1.4 eV too high. These figures are from before hydrogen was tethered to the anions in the melt. The channel's gap, which the barrier for electrons subtracts, is unchecked, as are the density, the permittivity and the bonds.", "properties": {}}, "caveats": ["A stack has a gap if r²SCAN gives it over 0.3 eV at its one k-point. The others are averaged in, and the mean is unsound if they are the majority.", "By our own rule, a cell is partly crystallised if its cations' strongest Bragg peak is over half a perfect crystal's. Glassy ones have 0.15 to 0.4 of it, and some lie between.", "The hybrid's gaps of these glasses can miss those of real films by about 2 eV either way. Silica's is 9.9 eV against a measured 8.9 (Afanas'ev and Stesmans, 2000).", "The quick quench leaves defects in some films, such as molecules of water, or silicon with under four anions."], "caution": "Some of these results are doubtful; see the notes after them.", "percent_of_stacks_with_a_gap": 100.0, "channel_gap_ev": 2.088, "values": {"electron_barrier_ev": 2.826, "hole_barrier_ev": 0.987, "insulator_gap_ev": 5.902, "density_g_cm3": 3.614, "optical_permittivity": 4.056}, "standard_errors_of_sampling": {"electron_barrier_ev": 0.113, "hole_barrier_ev": 0.108, "insulator_gap_ev": 0.087, "density_g_cm3": 0.031, "optical_permittivity": 0.038}, "standard_deviation_between_stacks_ev": 0.381, "with_the_glass_edges_from": {"r2scan": {"electron_barrier_ev": 2.123, "hole_barrier_ev": 0.145}, "hse06": {"electron_barrier_ev": 2.629, "hole_barrier_ev": 0.827}, "dielectric_dependent_pbe0_at_rest": {"electron_barrier_ev": 2.991, "hole_barrier_ev": 1.186}}, "tests_of_the_structures": {"stacks": {"calculated": 16, "passed": 16}, "cells_of_the_glass": {"calculated": 6, "passed": 6}}, "estimate_for_four_sheets": {"how": "No such stack was calculated. Four free sheets' edges are placed by the potentials at their outermost sheet's atoms, in the monolayer's line-up. They are from a 6×6 k-mesh, which can widen the gap by about 0.1 eV.", "electron_barrier_ev": 2.834, "hole_barrier_ev": 1.527, "channel_gap_ev": 1.541}, "definitions": "The barrier for holes is the channel's valence edge less the insulator's, and that for electrons is the insulator's conduction edge less the channel's. By our own rule, the glass's valence edge passes over one filled level for every 20 anions, which in oxides usually puts it 0.2 to 0.7 eV under the highest, and with nitrogen can put it further. Its conduction edge passes over up to as many empty levels that are spread over fewer than ten atoms.", "notes_on_the_results": {"caveats": ["The barriers rest on the dipoles of the film's faces, which the potential and the assumed amount of hydrogen set, and the standard errors leave that out. The potential feels no long-range field, and nothing keeps a film unpolarised. So a stack's barriers are for the film's middle, between faces whose own can differ by up to 1 eV in the stacks that count. An insulator that is grown on a sheet may meet it quite differently, and its screening of the sheet's gap isn't included."]}, "run_times": ["r²SCAN and HSE06 on the channel in our DFT code, 2 runs (3 to 12 atoms): 8 to 30 s each on 16 vCPUs (AMD EPYC, Intel Xeon).", "melt and quench of the film with PET-MAD, 16 runs (132 atoms): 1,525 to 1,993 s each on 4 vCPUs (AMD EPYC).", "relaxation of the sheet on the film with PET-MAD and D3, 16 runs (168 atoms): 398 to 735 s each on 4 vCPUs (AMD EPYC).", "r²SCAN+rVV10 relaxation of the stack in our DFT code, 16 runs (168 atoms): 62 to 226 s each on 16 vCPUs (AMD EPYC, Intel Xeon).", "melt, quench and vibrations of the glass with PET-MAD, on its energy's gradient, 6 runs (105 atoms): 2,249 to 2,988 s each on 4 vCPUs (Intel Xeon).", "r²SCAN relaxation of the glass in our DFT code, 6 runs (105 atoms): 82 to 464 s each on 16 vCPUs (AMD EPYC, Intel Xeon).", "levels of the glass in our DFT code, once with HSE06 and twice with dielectric-dependent PBE0, 6 runs (105 atoms): 220 to 344 s each on 16 vCPUs (AMD EPYC)."]}